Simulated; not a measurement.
{"formula": "NaErO2", "space_group": "C2/c", "property": "point defect", "of": {"defect": "interstitial Na"}, "method": {"name": "DD-RSH-CAM supercell at one k-point, with the atoms held where r²SCAN left them after a search in PBEsol, and corrected for its size", "program": "VASP 6.6.1, with our DFT code for the band gap and the permittivities, and pydefect 0.10.1 for the correction"}, "notes": ["Charges from +1 to −1 were calculated, in a supercell of 64 atoms whose images lie 9.8 Å apart. There, at one mean-value k-point, away from Γ, VASP relaxed six defect structures with PBEsol, and then, with r²SCAN, the best at each charge that the defect held. A relaxation stops, often at its first step in the second functional, once it is predicted to gain under 4 meV more in the first or 8 meV in the second, and that gain is counted. One that runs out of steps may have up to 50 meV left. The size correction (after Kumagai and Oba) uses a static permittivity of 10.8 to 19.1 by axis.", "VASP then ran DD-RSH-CAM on two of the defect's structures and on the perfect cell, with the atoms held. Those are the states that were stable in r²SCAN or might become so, and the hybrid hasn't tested any other charge. The valence-band top is the perfect cell's highest level, moved by r²SCAN's step from its k-point to the true top, and the gap of 7.6 eV is DD-RSH-CAM's by our DFT code. The 4f electrons of Er are held in the core, so any band edge, level or trapping that they would bring is left out. DD-RSH-CAM's share of exact exchange falls from 100% at short range to 29% at long range, which is the inverse of the crystal's electronic permittivity, and is half way between at 0.4 Å.", "Only its likeliest places were calculated, so a lower one may have been missed. Only the nearest neighbours are listed, so longer bonds may be left out.", "In our tests on nine oxides of Zn, Cd or main-group metals, DD-RSH-CAM's gap was always wider than the measured one, by 0.7 eV on average. So this gap may be too wide, and levels may lie nearer one edge or both than is given.", "The remaining notes are on the crystal's structure and ground state.", "Er is calculated as trivalent, with its 4f electrons held in the core, so their moment and levels are left out. Its PAW file is pslibrary's, regenerated with an added f projector that was set by agreement with VASP.", "The gap in r²SCAN is usually too narrow, but the 4f levels that are left out, above all Pr's and Tb's, can really lie inside a wide gap, and make the real one narrower still."], "values": {"host_band_gap_eV": 7.55, "stable_charges": [1, 0], "further_charges_may_be_stable": true, "transition_levels": [{"charges": "+1/0", "above_valence_band_eV": 7.34, "below_conduction_band_eV": 0.21}]}, "structure": {"cell": {"a": 6.565, "b": 13.037, "c": 5.847, "beta": 122.92}, "sites": [["Na", "4e", 0, 0.0557, 0.25], ["Na", "4e", 0, 0.8198, 0.25], ["Er", "4e", 0, 0.3067, 0.25], ["Er", "4e", 0, 0.5672, 0.25], ["O", "8f", 0.2056, 0.4365, 0.2082], ["O", "8f", 0.2296, 0.3119, 0.7099]], "relaxed_in": "r²SCAN", "starting_structure": "a measured one from the Crystallography Open Database"}, "ground_state": {"method": "r²SCAN", "program": "our DFT code", "energy_above_hull_meV_per_atom": 0, "magnetic_order_without_4f_moments": "none"}, "notes_on_the_results": {"notes": ["As the Fermi level rises through the gap, the defect's charge goes from +1 to 0. (+1/0) lies 7.34 eV above the valence-band top and 0.21 eV below the conduction-band bottom. No negative state was found to be stable in the gap (but no starting structure put a second electron into the first one's distortion).", "Counting from the valence-band top, the study from r²SCAN's energies, in HSE06's gap of 5.9 eV, has (+1/0) at 5.60 eV. That puts (+1/0) 0.27 eV below HSE06's conduction-band bottom. That study's energy at a charge of 0 isn't plain r²SCAN's, whose self-interaction tends to spread a carrier. The trapped electron's energy is taken from its orbital, as calculated in the same structure without that carrier. Not all of that study's levels are settled.", "At a charge of +1, it has 4 O at 2.08 to 2.41 Å and 3 Na at 2.28 to 2.46 Å. At a charge of 0, with one unpaired electron and 58% of the atoms' spin on one Er, it has 4 O at 2.14 to 2.35 Å and 3 Na at 2.32 to 2.40 Å."], "on_the_method": {"known_error": "This sort of defect wasn't checked systematically, but donors' levels deeper than 0.1 eV were 0.4 eV from measured ones on average, and anion vacancies' 0.2 eV."}}, "run_times": {"this_property": ["Our DFT code, r²SCAN DFPT permittivity and Born charges with their ground state (16 atoms, 48 k-points, 576-point k-mesh for the field's response in a reduced basis): 3.2 min on 16 vCPUs (AMD EPYC).", "Our DFT code, RPA@r²SCAN dielectric matrix at one q-point with its ground state (16 atoms, 3 k-points, 876 empty bands, 150 eV screening cutoff): 20 s on 16 vCPUs (Intel Xeon).", "Our DFT code, DD-RSH-CAM single point (16 atoms, 36 k-points): 45 s on 16 vCPUs (AMD EPYC).", "Our DFT code, DD-RSH-CAM's screened stand-in single point with band energies (16 atoms, 36 k-points, bands at 2 k-points): 75 s on 16 vCPUs (AMD EPYC).", "Our DFT code, r²SCAN single point (16 atoms, 48 k-points): 14 s on 4 vCPUs (AMD EPYC).", "Our DFT code, HSE06 single point with band energies (16 atoms, 36 k-points, bands at 2 k-points): 74 s on 16 vCPUs (AMD EPYC).", "Our DFT code, r²SCAN single point with band energies (16 atoms, 90 k-points, bands at 4 k-points): 19 s on 4 vCPUs (AMD EPYC).", "Our DFT code, r²SCAN DFPT Γ-point phonons, permittivity and Born charges with their ground state (16 atoms, 48 k-points, 576-point k-mesh for the field's response in a reduced basis): 6.7 min on 16 vCPUs (AMD EPYC).", "pydefect, finite-size charge corrections, 10 runs: 2 to 3 s each on 4 vCPUs, summing to 24 s.", "Its runs, timed or not, include those on the perfect crystal, and the semilocal search for the defect's structures."]}}